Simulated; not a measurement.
{"formula": "Ca4BiO(PO4)3", "space_group": "P2_1/m", "property": "vacancy", "of": {"defect": "O vacancy", "charge": 0}, "method": {"name": "r²SCAN supercell, relaxed in a fixed cell", "program": "dft", "known_error": "In 25 pure metals the vacancy's energy was 0.3 eV from the measured one on average and up to 1.1 eV off, and O's in twelve oxides 0.8 eV and up to 1.9; no alloy or metallic compound was checked, and of magnetic compounds only two oxides, whose O vacancies were 0.3 and 0.9 eV too high."}, "notes": ["Only the neutral defect was calculated, though in a crystal with a gap a charged one may cost less.", "An element's sites are numbered in the order in which the structure lists them.", "The values leave out spin–orbit coupling.", "The remaining notes are on the crystal's structure and ground state.", "With spin–orbit coupling a gap in r²SCAN is usually too narrow, so it needn't be nearer the real one than the gap without."], "caution": "Some of these results are doubtful; see the notes after them.", "structure": {"cell": {"a": 9.425, "b": 6.919, "c": 9.451, "beta": 119.77}, "sites": [["Ca", "2e", 0.0004, 0.25, 0.2648], ["Ca", "2e", 0.7553, 0.25, 0.503], ["Ca", "4f", 0.3374, 0.5022, 0.1692], ["Bi", "2e", 0.2165, 0.25, 0.7171], ["P", "2e", 0.0293, 0.25, 0.9032], ["P", "2e", 0.3732, 0.25, 0.4671], ["P", "2e", 0.5987, 0.25, 0.1303], ["O", "2e", 0.122, 0.25, 0.0903], ["O", "2e", 0.4102, 0.25, 0.0406], ["O", "2e", 0.4642, 0.25, 0.3691], ["O", "2e", 0.4966, 0.25, 0.6507], ["O", "2e", 0.6673, 0.25, 0.0132], ["O", "2e", 0.8442, 0.25, 0.8318], ["O", "2e", 0.9963, 0.25, 0.5033], ["O", "4f", 0.0856, 0.0719, 0.843], ["O", "4f", 0.2616, 0.0706, 0.4164], ["O", "4f", 0.3426, 0.5718, 0.7563]], "relaxed_in": "r²SCAN", "starting_structure": "a guess, made by putting other elements into another crystal's structure, and relaxing or resizing it with learned potentials"}, "values": {"formation_energy_with_its_atom_put_in_its_element_eV": null, "element_as": null, "change_of_net_moment_muB": null}, "ground_state": {"method": "r²SCAN", "program": "dft", "energy_above_hull_meV_per_atom": 1, "magnetic_order": "none"}, "notes_on_the_results": {"notes": ["Its energy isn't settled. Of the 93 atoms over 5.0 Å away, it moves 2 by more than the 0.5 Å that is allowed. The largest such move is O's 0.57 Å, so the supercell may be too small for it, or the crystal unstable. In a supercell of 126 atoms that repeats every 11.7 Å, the calculation gave 4.66 eV for the vacancy on O7, against O₂ molecules. A lone vacancy's energy in this crystal may be very different, so nothing here counts as a value. A learned potential (PET-OMat) gave DFT its first guess.", "The remaining notes are on the crystal's structure and ground state.", "The ground state's band edges weren't searched for again with spin–orbit coupling, so its gap with that may be too wide.", "Without spin–orbit coupling, a wide gap in r²SCAN of an oxide of Bi is typically within about 10% of the measured edge of absorption."]}, "run_times": {"this_property": ["The learned potential PET-OMat, relaxations of a supercell with a vacancy (125 atoms, 10 defect positions): 5.7 min on 16 vCPUs (AMD EPYC).", "r²SCAN relaxation in a fixed cell, 5 runs (4 k-points): from 40 s (125 atoms, 9 steps) to 1.9 min (125 atoms, 12 steps) on 16 vCPUs, summing to 5.3 min.", "r²SCAN single point, 13 runs: from 16 s (125 atoms, 4 k-points) to 2.2 min (125 atoms, 4 k-points, spin-polarised) on 16 vCPUs, summing to 14 min.", "r²SCAN single point (42 atoms, 12 k-points): 40 s on 4 vCPUs (Intel Xeon).", "Together these used 6.7 vCPU-hours.", "Its runs, timed or not, include those on the perfect crystal, but not any shared ones behind its element's energy."]}}